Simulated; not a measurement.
{"formula": "La5Pd2In", "space_group": "I4/mcm", "property": "orbital make-up of the electronic states", "method": {"name": "r²SCAN, with Löwdin's projections of the states", "program": "our DFT code", "known_error": "In our tests on 61 crystals, our DFT code and VASP agreed within 0.05 eV on a centre and 1 point on a share nine times in ten, but another choice of orbitals often changes a share by 10 to 60% of itself, and typically moves a centre by 0.1 eV, or by 0.3 for an early metal's d and 0.7 for a metal's p."}, "notes": ["Our DFT code projects the states on free atoms' orbitals, made orthogonal by Löwdin's method, and our own script averages over energy, so counts and shares are approximate.", "A shell's centre is the mean energy of the middle 80% of its filled states, over all its element's atoms, and its marks are the means around their 10% and 90% points. Its count includes its share of the bonds, so a formally empty shell has one too.", "Energies are from the Fermi level, and states are counted down to −12 eV, or −17 for La 5d, In 5s and In 5p. A shell may have gaps between its marks, so its centre is a mean and needn't be a level. Weight in a distant band can pull a mark far out, and the centre too.", "Densities of states are of both spins, and are converged to about 5%, except beside narrow peaks and in dips. Those at the Fermi level are averaged over about 0.1 eV, so beside a steep edge they take in its tail.", "The rest of the states lies in shells that aren't named, such as most elements' outer s, or in no orbital, as between the atoms. Most metals' empty p shells aren't projected on, so their neighbours' counts and shares take in part of that weight.", "The d shell of La is wide enough to take in part of the neighbours' states, so its weight in the filled states and at the Fermi level can be too high.", "The f shell of La is empty in the free atom, so its count is mixed in from other states, and its weight in the filled states and at the Fermi level depends much on the projection.", "These states are calculated without spin–orbit coupling, which would split In 5p."], "caution": "The crystal's structure or ground state is in some doubt; see the notes after the results.", "values": {"filled_shells": {"La 5d": {"electrons_per_atom": 2.1, "centre_eV": -1.54, "lower_mark_eV": -3.9, "upper_mark_eV": -0.2}, "La 4f": {"electrons_per_atom": 0.1, "centre_eV": -1.43, "lower_mark_eV": -3.6, "upper_mark_eV": -0.2}, "Pd 4d": {"electrons_per_atom": 9.2, "centre_eV": -3.45, "lower_mark_eV": -3.9, "upper_mark_eV": -2.9}, "In 5s": {"electrons_per_atom": 1.2, "centre_eV": -5.39, "lower_mark_eV": -5.7, "upper_mark_eV": -4.2}, "In 5p": {"electrons_per_atom": 2.3, "centre_eV": -1.19, "lower_mark_eV": -2.2, "upper_mark_eV": -0.3}}, "states_at_the_fermi_level_per_eV_per_atom": 0.83, "mean_states_per_eV_per_atom_in_ranges_from_the_fermi_level": {"−1.5 to 0 eV": 0.83, "−0.3 to 0 eV": 1.0, "0 to 0.3 eV": 0.99, "0 to 1.5 eV": 1.47}, "shares_at_the_fermi_level_percent": {"La 5d": 68, "In 5p": 8, "La 4f": 7, "Pd 4d": 4, "the rest": 12}, "states_at_the_fermi_level_per_eV_per_atom_of_its_element": {"La 5d": 0.91, "La 4f": 0.094, "Pd 4d": 0.13, "In 5s": 0.032, "In 5p": 0.52}}, "structure": {"cell": {"a": 8.266, "c": 14.04}, "sites": [["La", "4c", 0, 0, 0], ["La", "16l", 0.1587, 0.6587, 0.1409], ["Pd", "8h", 0.3681, 0.8681, 0], ["In", "4a", 0, 0, 0.25]], "relaxed_in": "r²SCAN", "starting_structure": "a calculated one from the Alexandria database"}, "ground_state": {"method": "r²SCAN", "program": "our DFT code", "energy_above_hull_meV_per_atom": 17, "magnetic_order": "ferromagnetic", "kind_of_order_is_decided_in_this_method": false}, "notes_on_the_results": {"notes": ["Within 1.5 eV of the Fermi level the density of states, per eV and atom and averaged over about 0.1 eV, is highest (1.86) at +0.60 eV. Within 1.5 eV of the Fermi level it is lowest (0.50) at the lower end of that range.", "The remaining notes are on the crystal's structure and ground state.", "The magnetic order is undecided, since the lowest states are too close to rank with confidence. DFT often gives a metal weak moments that the real one lacks, so this one's may not be real."]}, "run_times": {"this_property": ["Our DFT code, r²SCAN single point with density of states, 3 runs (16 atoms, 10×10×10 k-mesh for the density of states, spin-polarised): from 2.6 min (5×5×5 k-mesh) to 6.6 min (8×8×8 k-mesh) on 16 vCPUs (Intel Xeon), summing to 15 min."]}}